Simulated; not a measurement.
{"material": "GaN with Zn on 4.17% of the cation sites and Sn on 4.17% of the cation sites, stress-free", "series": ["GaN with 2 Zn on cation sites and 2 X on cation sites, in a cell of 48 formula units, stress-free: the element X changes", "GaN with 2 X on cation sites and 2 Sn on cation sites, in a cell of 48 formula units, stress-free: the element X changes", "GaN with n Zn on cation sites and n Sn on cation sites, in a cell of 48 formula units, stress-free: the number n changes"], "method": "Plane-wave PAW DFT in our DFT code, with static nuclei, in a neutral periodic cell of 48 formula units, Ga44Zn2Sn2N48. Structures were searched with the learned potential PET-MAD, which also proposed the steps, and relaxed on r²SCAN+rVV10's forces at the k-point (¼, ¼, ¼). Values in r²SCAN, PBEsol and LDA are each relaxed again in that functional, on its own lattice, and HSE06's are single points on the r²SCAN+rVV10 structures. Energies, gaps and charges are taken on four k-points that include Γ, after a search for lower electronic states, which also tries spin in the main method, and in the others if the gap is narrow. A gap is between the last filled and the first empty level there, a defect's included. The smooth cutoff is centred at 570 eV, or 510 eV in HSE06. The cell's size and c/a are free, and it keeps its hexagonal or cubic shape. The cations are in one fixed quasi-random arrangement. Coordinations are Hoppe's effective ones, with their weighted bond lengths. The layered structure is the wurtzite's own cell, relaxed with each column's mean buckling held at zero, so it needn't be a minimum. Rock salt and zinc blende have a quasi-random arrangement of their own. Two cells' levels are lined up by the mean electrostatic potential at their N atoms. There is no vibrational, surface or interface energy.", "known_errors": ["The checks against measurements give mean differences, for r²SCAN+rVV10 unless another method is named. Our marks were set beforehand. A value's is in brackets, and changes between compositions or stresses have to be within 50% of their size, with 80% going the right way.", "The lattice constant a, against AlScN and GaScN films: 0.8% off on 13 values (mark 1%); the changes are 31% off; 9 of 9 go the right way. This met our marks.", "The ratio c/a, against AlScN, AlBN, GaScN and ZnMgO films: 0.9% off on 20 values (mark 1.5%); the changes are 33% off; 12 of 12 go the right way. This met our marks.", "The HSE06 gap, against AlScN, AlBN, AlYN and ZnMgO films: 12% off on 13 values (mark 10%); the changes are 39% off; 7 of 8 go the right way. This missed our marks.", "The dopant's share past which rock salt is lower than wurtzite, against where it first appears in films: 33% off on 4 values (mark 25%). This missed our marks. It's 49% against 35 to 40% in AlScN, 37% against 58% in ZnMgO, and 19% against 30% in AlCrN.", "Other dopants weren't checked, nor the effects of vacancies or strain.", "VASP's r²SCAN+rVV10 differs by 1% on 7 energies (of 339 meV per formula unit on average).", "In undoped crystals, on 33 energies (of 350 meV per formula unit on average), the differences from the RPA are 3% for r²SCAN+rVV10, 5% for r²SCAN, 9% for PBEsol, 6% for LDA and 4% for HSE06.", "A doped cell's stress-free phases are searched twice, the second time harder. So a lower form may remain.", "Another quasi-random arrangement of the dopants changed 36 energies between phases by 5% on average, and 27 meV per formula unit at most."], "doubts": ["Some of these results are doubtful; see the notes after them."], "energy_over_the_wurtzite_phase_meV_per_formula_unit": {"layered hexagonal (held flat)": {"r²SCAN+rVV10": 462.3, "r²SCAN": 467.5, "PBEsol": 441.9, "LDA": 459.9, "HSE06": 462.8, "methods_agree_on_the_sign": "yes"}, "rock salt": {"r²SCAN+rVV10": 846.8, "r²SCAN": 902.4, "PBEsol": 820.0, "LDA": 839.4, "HSE06": 911.8, "methods_agree_on_the_sign": "yes"}, "zinc blende": {"r²SCAN+rVV10": 20.7, "r²SCAN": 20.9, "PBEsol": 18.1, "LDA": 17.6, "HSE06": 26.3, "methods_agree_on_the_sign": "yes"}}, "lowest_of_these": {"r²SCAN+rVV10": "wurtzite", "r²SCAN": "wurtzite", "PBEsol": "wurtzite", "LDA": "wurtzite", "HSE06": "wurtzite"}, "changes": {"from": "GaN, stress-free", "the layered hexagonal (held flat) phase's energy over the wurtzite phase's, in meV per formula unit": {"r²SCAN+rVV10": -27.9, "r²SCAN": -27.9, "PBEsol": -26.2, "LDA": -27.1, "HSE06": -26.9, "methods_agree_on_the_sign": "yes"}, "the rock salt phase's energy over the wurtzite phase's, in meV per formula unit": {"r²SCAN+rVV10": -44.5, "r²SCAN": -44.7, "PBEsol": -40.5, "LDA": -41.2, "HSE06": -43.3, "methods_agree_on_the_sign": "yes"}, "the zinc blende phase's energy over the wurtzite phase's, in meV per formula unit": {"r²SCAN+rVV10": 7.0, "r²SCAN": 6.9, "PBEsol": 6.5, "LDA": 6.8, "HSE06": 7.4, "methods_agree_on_the_sign": "yes"}, "the wurtzite phase's gap, in eV": {"r²SCAN+rVV10": -0.43, "r²SCAN": -0.42, "PBEsol": -0.4, "LDA": -0.44, "HSE06": -0.41, "methods_agree_on_the_sign": "yes"}, "the wurtzite phase's last filled and first empty levels, in eV": {"HSE06": [0.17, -0.24]}}, "phases": {"wurtzite": {"search": "PET-MAD relaxed 51 starts, of which 51 kept this phase, and r²SCAN+rVV10 refined 2.", "r²SCAN+rVV10": {"a_A": 3.193, "c_A": 5.198, "c_over_a": 1.628, "mean_u": 0.3769, "least_and_most_buckling_of_a_column_A": [0.58, 0.66], "volume_per_cation_site_A3": 22.94, "by_element": {"Ga": {"coordination": 4.0, "bond_A": 1.945, "bader_charge_e": 1.67}, "Zn": {"coordination": 4.0, "bond_A": 2.021, "bader_charge_e": 1.11}, "Sn": {"coordination": 4.0, "bond_A": 2.047, "bader_charge_e": 2.05}, "N": {"coordination": 4.0, "bond_A": 1.952, "bader_charge_e": -1.66}}}, "r²SCAN": {"a_A": 3.2, "c_A": 5.209}, "PBEsol": {"a_A": 3.198, "c_A": 5.209}, "LDA": {"a_A": 3.168, "c_A": 5.164}, "gap_eV": {"r²SCAN+rVV10": 1.94, "r²SCAN": 1.94, "PBEsol": 1.49, "LDA": 1.69, "HSE06": 2.85}}, "layered hexagonal (held flat)": {"r²SCAN+rVV10": {"a_A": 3.317, "c_A": 4.731, "c_over_a": 1.426, "mean_u": 0.5, "least_and_most_buckling_of_a_column_A": [0.0, 0.0], "volume_per_cation_site_A3": 22.54, "by_element": {"Ga": {"coordination": 3.5, "bond_A": 1.935, "bader_charge_e": 1.7}, "Zn": {"coordination": 3.3, "bond_A": 1.992, "bader_charge_e": 1.14}, "Sn": {"coordination": 4.4, "bond_A": 2.076, "bader_charge_e": 2.16}, "N": {"coordination": 3.5, "bond_A": 1.943, "bader_charge_e": -1.7}}}, "r²SCAN": {"a_A": 3.317, "c_A": 4.777}, "PBEsol": {"a_A": 3.322, "c_A": 4.752}, "LDA": {"a_A": 3.293, "c_A": 4.701}, "gap_eV": {"r²SCAN+rVV10": 1.66, "r²SCAN": 1.62, "PBEsol": 1.18, "LDA": 1.44, "HSE06": 2.49}, "last_filled_and_first_empty_levels'_shifts_from_the_wurtzite_phase_eV": {"HSE06": [0.37, 0.01]}}, "rock salt": {"search": "PET-MAD relaxed 51 starts, of which 51 kept this phase, and r²SCAN+rVV10 refined 2.", "r²SCAN+rVV10": {"a_A": 4.233, "volume_per_cation_site_A3": 18.96, "by_element": {"Ga": {"coordination": 6.0, "bond_A": 2.109, "bader_charge_e": 1.76}, "Sn": {"coordination": 6.0, "bond_A": 2.15, "bader_charge_e": 2.26}, "Zn": {"coordination": 6.0, "bond_A": 2.196, "bader_charge_e": 1.22}, "N": {"coordination": 5.9, "bond_A": 2.114, "bader_charge_e": -1.76}}}, "r²SCAN": {"a_A": 4.242}, "PBEsol": {"a_A": 4.243}, "LDA": {"a_A": 4.205}, "gap_eV": {"r²SCAN+rVV10": 0.86, "r²SCAN": 0.84, "PBEsol": 0.29, "LDA": 0.31, "HSE06": 1.67}, "last_filled_and_first_empty_levels'_shifts_from_the_wurtzite_phase_eV": {"HSE06": [0.14, -1.03]}}, "zinc blende": {"search": "PET-MAD relaxed 51 starts, of which 51 kept this phase, and r²SCAN+rVV10 refined 2.", "r²SCAN+rVV10": {"a_A": 4.512, "volume_per_cation_site_A3": 22.96, "by_element": {"Ga": {"coordination": 4.0, "bond_A": 1.946, "bader_charge_e": 1.65}, "Sn": {"coordination": 4.0, "bond_A": 2.049, "bader_charge_e": 2.02}, "Zn": {"coordination": 4.0, "bond_A": 2.015, "bader_charge_e": 1.11}, "N": {"coordination": 4.0, "bond_A": 1.952, "bader_charge_e": -1.65}}}, "r²SCAN": {"a_A": 4.522}, "PBEsol": {"a_A": 4.52}, "LDA": {"a_A": 4.479}, "gap_eV": {"r²SCAN+rVV10": 1.34, "r²SCAN": 1.34, "PBEsol": 0.94, "LDA": 1.13, "HSE06": 2.27}, "last_filled_and_first_empty_levels'_shifts_from_the_wurtzite_phase_eV": {"HSE06": [0.36, -0.22]}}}, "r²SCAN+rVV10_structure_of_the_wurtzite_phase": {"cell_A": [[9.578, 0.0, 0.0], [0.0, 11.06, 0.0], [0.0, 0.0, 10.396]], "fractional_positions": {"Ga": "0.0003 0.0008 0.9992; 0.1669 0.2493 0.9989; 0.0008 0.1664 0.2497; 0.1642 0.4150 0.2461; 0.0012 0.9996 0.4998; 0.1663 0.2453 0.5005; 0.0001 0.1667 0.7492; 0.1647 0.4152 0.7532; 0.9991 0.5000 0.9994; 0.1656 0.7510 0.9992; 0.0039 0.6663 0.2514; 0.1662 0.9181 0.2511; 0.9959 0.4997 0.5021; 0.1636 0.7554 0.5010; 0.0007 0.6662 0.7495; 0.1673 0.9184 0.7501; 0.3327 0.0008 0.9987; 0.4997 0.2493 0.9991; 0.3321 0.1667 0.2510; 0.4994 0.4110 0.2457; 0.5007 0.2435 0.5014; 0.3346 0.1654 0.7490; 0.3342 0.4993 0.0002; 0.4986 0.7519 0.9946; 0.3290 0.6687 0.2469; 0.4980 0.9221 0.2516; 0.4998 0.7572 0.5045; 0.3317 0.6692 0.7526; 0.4986 0.9194 0.7498; 0.6669 0.0005 0.9992; 0.8332 0.2490 0.9986; 0.6672 0.1656 0.2497; 0.8365 0.4123 0.2504; 0.6667 0.9993 0.5001; 0.8334 0.2479 0.5006; 0.6652 0.1664 0.7487; 0.8328 0.4160 0.7499; 0.6660 0.4972 0.9948; 0.8355 0.7517 0.9949; 0.8356 0.9215 0.2511; 0.6716 0.4968 0.5062; 0.8366 0.7525 0.5041; 0.6672 0.6660 0.7499; 0.8339 0.9183 0.7496", "Zn": "0.3327 0.0012 0.5013; 0.5025 0.4132 0.7544", "Sn": "0.3338 0.4990 0.5011; 0.6666 0.6673 0.2500", "N": "0.0006 0.0013 0.1869; 0.1658 0.2500 0.1867; 0.9991 0.1659 0.4376; 0.1577 0.4135 0.4349; 0.0001 0.0006 0.6880; 0.1666 0.2504 0.6884; 0.0000 0.1668 0.9374; 0.1660 0.4170 0.9407; 0.9987 0.5008 0.1880; 0.1654 0.7509 0.1871; 0.9993 0.6653 0.4391; 0.1605 0.9152 0.4353; 0.0001 0.4995 0.6890; 0.1657 0.7511 0.6885; 0.0003 0.6662 0.9377; 0.1655 0.9165 0.9392; 0.3319 0.0008 0.1872; 0.5004 0.2465 0.1877; 0.3326 0.1737 0.4351; 0.5095 0.4132 0.4349; 0.3323 0.9993 0.6950; 0.5000 0.2440 0.6858; 0.3329 0.1672 0.9385; 0.4990 0.4160 0.9475; 0.3330 0.5004 0.1921; 0.4927 0.7545 0.1841; 0.3337 0.6748 0.4355; 0.5064 0.9154 0.4355; 0.3276 0.5032 0.6959; 0.4997 0.7504 0.6910; 0.3321 0.6669 0.9400; 0.5005 0.9177 0.9387; 0.6675 0.9994 0.1872; 0.8339 0.2484 0.1873; 0.6686 0.1652 0.4370; 0.8337 0.4149 0.4375; 0.6676 0.9989 0.6881; 0.8333 0.2496 0.6881; 0.6668 0.1664 0.9376; 0.8341 0.4158 0.9382; 0.6685 0.4927 0.1858; 0.8415 0.7544 0.1852; 0.6670 0.6660 0.4474; 0.8337 0.9162 0.4382; 0.6724 0.5026 0.6891; 0.8345 0.7512 0.6905; 0.6670 0.6668 0.9407; 0.8337 0.9176 0.9378"}}, "notes_on_the_results": {"doubts": ["The single point of the wurtzite phase gave no value in VASP.", "The single point of the layered phase gave no value in VASP.", "The single point of the rock salt phase gave no value in VASP.", "The single point of the zinc blende phase gave no value in VASP."]}, "run_times": ["one phase's search with PET-MAD, and its r²SCAN+rVV10 relaxations in our DFT code, 6 runs (96 atoms): 106 to 180 s each on 8 vCPUs (AMD EPYC 9755, Intel Xeon).", "one route's r²SCAN+rVV10 relaxations and elastic bands in our DFT code, with starts and steps from PET-MAD (96 atoms): 708 s on 8 vCPUs (AMD EPYC 9755).", "r²SCAN+rVV10 single points in our DFT code, with a search for lower electronic states and Bader charges (96 atoms): 847 s on 8 vCPUs (AMD EPYC 9755).", "the phases, bands and saddle relaxed again in r²SCAN, in our DFT code, with steps from PET-MAD (96 atoms): 953 s on 8 vCPUs (AMD EPYC 9755).", "r²SCAN single points in our DFT code, with a search for lower electronic states (96 atoms): 214 s on 8 vCPUs (AMD EPYC 9755).", "the phases, bands and saddle relaxed again in PBEsol, in our DFT code, with steps from PET-MAD (96 atoms): 439 s on 8 vCPUs (AMD EPYC 9755).", "PBEsol single points in our DFT code, with a search for lower electronic states (96 atoms): 197 s on 8 vCPUs (AMD EPYC 9755).", "the phases, bands and saddle relaxed again in LDA, in our DFT code, with steps from PET-MAD (96 atoms): 446 s on 8 vCPUs (AMD EPYC 9755).", "LDA single points in our DFT code, with a search for lower electronic states (96 atoms): 234 s on 8 vCPUs (AMD EPYC 9755).", "HSE06 single points in our DFT code, with a search for lower electronic states (96 atoms): 58 s on one H100."]}